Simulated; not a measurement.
{"formula": "ZrNiCuAl", "space_group": "P6_3mc", "property": "magnetic ground state among collinear orders", "method": {"name": "r²SCAN", "program": "dft", "known_error": "On metals of V to Ni other than oxides and halides in our tests, it told rightly whether a magnet has a net moment or is an antiferromagnet in 82 of 96, made strong magnets' net moments 14% too large on average, and gave moments to 13 of 22 that have no magnetic order. Its competing phases and elements may have used any of our builds. Put on one zero, their energies agreed within 0.13 meV per atom in nine of ten, but about one magnetic run in fifty ended in another state."}, "notes": ["The moments are spins alone, and a site's is that within a sphere whose radius is about 0.4 of its atom's shortest bond.", "The polarisation is averaged over about 0.1 eV.", "Moments that are too large can reverse the polarisation's sign, as they do in iron.", "In our tests r²SCAN made most magnetic metals' net moments too large, a few by over half. A weak moment can be several times too large, and even a large one may not be real."], "caution": "Some of these results are doubtful; see the notes after them.", "structure": {"cell": {"a": 4.148, "c": 7.983}, "sites": [["Zr", "2b", "1/3", "2/3", 0], ["Ni", "2b", "1/3", "2/3", 0.334], ["Cu", "2b", "1/3", "2/3", 0.6666], ["Al", "2a", 0, 0, 0.2639]], "relaxed_in": "r²SCAN", "starting_structure": "a calculated one from the Open Quantum Materials Database"}, "values": {"magnetic_order": "ferromagnetic", "kind_of_order_is_decided_in_this_method": false, "net_moment_μB_per_formula_unit": 0.18, "magnetisation_T": 0.034, "site_moments_μB": {"Ni": 0.11}, "spin_polarisation_at_fermi_level_percent": 13, "list_of_orders": [{"order": "parallel spins", "energy_meV_per_magnetic_atom": 0}, {"order": "no moments", "energy_meV_per_magnetic_atom": 1.2}]}, "ground_state": {"method": "r²SCAN", "program": "dft", "energy_above_hull_meV_per_atom": 8}, "notes_on_the_results": {"notes": ["By their coarse meshes of k-points, the list's energies can be several meV off.", "The magnetic order is undecided, since the lowest states are too close to rank with confidence. The values are for one of them. DFT often gives a metal weak moments that the real one lacks, so this one's may not be real.", "This is the lowest state found from six collinear starts. The list's distances and energies, per Ni, are from rougher runs with fewer k-points, on the structure relaxed from parallel spins. With the full k-points, and relaxed only where that promised a gain, the best other state lies 1.5 meV per Ni higher."]}}